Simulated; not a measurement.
{"formula": "In2GaSe4", "space_group": "I-42m", "property": "optical response and colour of a metal", "method": {"name": "r²SCAN+rVV10", "program": "dft", "known_error": "In our tests on 21 metals, its reflectance near 633 nm missed the measured one by 4 percentage points in the median, but by 19 to 28 in copper, TiN and AuAl₂, and in an earlier test by 38 in VN."}, "notes": ["The spectrum is that of independent particles, without local fields or spin–orbit coupling. The free electrons' damping isn't calculated, but taken as 0.1 eV. The transitions between bands are smeared by 0.1 eV, and their lifetimes, which would smooth peaks and dips, are left out.", "A reflectance is a flat surface's at normal incidence, and the colour is that of its mirror reflection in daylight. They and ε are means over polarisations. The film is free-standing and has that mean ε, and the sunlight is AM1.5G. The sphere is far smaller than the wavelength, and a value for a range is a mean over photon energy.", "The lowest plasmon is taken as the first energy at which ε₁ rises through zero with an ε₂ under 2, or under 5 if that zero is sharp. The strongest peak of energy loss can lie far higher."], "structure": {"cell": {"a": 6.488, "c": 9.48}, "sites": [["In", "4d", 0, 0.5, 0.25], ["Ga", "2a", 0, 0, 0], ["Se", "8i", 0.2404, 0.2404, 0.1032]], "relaxed_in": "r²SCAN+rVV10", "starting_structure": "a calculated one from the Alexandria database"}, "values": {"unscreened_plasma_energy_of_free_electrons_eV": 3.13, "least_unscreened_plasma_energy_over_polarisations_eV": 2.21, "polarisation_of_plasmon_and_onset": "across c", "lowest_plasmon_eV": 1.21, "interband_onset_eV": null, "width_of_clear_window_above_plasmon_eV": 0.0, "reflectance_percent": {"450 nm": 24, "550 nm": 21, "633 nm": 18, "650 nm": 16}, "permittivity_at_633_nm": {"ε1": 5.9, "ε2": 0.88}, "interband_ε2": {"0.5 eV": 1.1, "0.75 eV": 0.76, "1 eV": 0.73, "1.25 eV": 0.92, "1.5 eV": 1.6, "2 eV": 0.91, "3 eV": 3.2, "5 eV": 8.9}, "colour_CIELAB": {"L*": 53, "a*": -1, "b*": -6, "C*": 6}, "sunlight_absorbed_by_an_opaque_piece_percent": 72, "daylight_through_a_10_nm_film_percent": 75, "width_of_hyperbolic_range_eV": 0.14, "absorption_of_a_small_sphere_in_water_um2_per_um3": {"400 to 700 nm": 4.7, "700 to 1350 nm": 12}, "mean_interband_ε2_from_800_to_2500_nm": 0.98}, "ground_state": {"method": "r²SCAN+rVV10", "program": "dft", "energy_above_hull_meV_per_atom": 107, "magnetic_order": "none"}, "notes_on_the_results": {"notes": ["The free electrons' plasma energy is 3.13 eV (3.5 across c and 2.2 along c). The plasmon is given for light polarised across c, where the crystal conducts best. With the transitions between bands, the lowest plasmon lies at 1.21 eV, where that polarisation's ε₁ rises through zero and ε₂, with the free electrons' part, is 1.7. By axis, the lowest plasmons are: 1.21 eV across c and 0.91 eV along c.", "Up to 8 eV, the mean ε₂ of the transitions between bands has local peaks of 1.7 at 1.4 eV, 9.2 at 4.1 eV, 8.9 at 5.0 eV and 8.9 at 6.2 eV. For light polarised across c, the ε₂ of the transitions between bands is already over 1 at 0.3 eV, the lowest energy that is looked at, so no onset is given. But it falls under 1 higher up. Counting only energies below 5 eV, it stays there longest from 0.63 eV, and that stretch ends at 1.21 eV. It is over 1 at the plasmon, so no clear window, in which it would stay under 1, opens there.", "Between 0.5 and 5 eV, a small sphere of it in water absorbs with its most prominent peak at 1.04 eV, where its cross-section for each volume is 37 μm² per μm³ and ε is −3.2 + 2.0i for the polarisation that absorbs most. The sphere's plasmon needs ε₁ near −3.5 and a small ε₂.", "From 0.97 eV to 1.11 eV the crystal is hyperbolic: ε₁ is negative for one polarisation and positive for another, and in both larger in size than ε₂. The loss matters least at 1.01 eV, where ε is −3.9 + 2.1i across c and 1.4 + 0.77i along c. Its lower end is set by the positive ε₁, and just beyond it ε is 0.73 + 0.86i along c. Its upper end is set by the negative ε₁, and just beyond it ε is −1.7 + 1.8i across c."]}, "run_times": {"this_property": ["r²SCAN+rVV10 single point with independent-particle optics (7 atoms, 7×7×7 k-mesh, 107 bands, k·p interpolation between the k-points): 58 s on 4 vCPUs (AMD EPYC)."]}}